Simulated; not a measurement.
{"formula": "AgGa2O2(PO4)", "space_group": "C2/c", "property": "band gap under pressure", "method": {"name": "r²SCAN, from cells of slightly less and more volume with the shape and atoms relaxed, at 0 K", "program": "dft", "known_error": "In our tests of r²SCAN on nine mostly stiff crystals without moments, the gap's dE/d ln V was on average 1.0 eV from the measured one and its dE/dP 7 meV per GPa, though a soft crystal's error per GPa can be many times that."}, "notes": ["The remaining notes are on the crystal's structure and ground state.", "r²SCAN puts Cu's and Ag's filled d levels too high, so such a compound's gap is typically 0.8 to 1.5 eV too narrow, and can close."], "caution": "Some of these results are doubtful; see the notes after them.", "structure": {"cell": {"a": 8.742, "b": 11.152, "c": 5.715, "beta": 114.52}, "sites": [["Ag", "4e", 0, 0.099, 0.25], ["Ga", "8f", 0.1313, 0.4197, 0.153], ["P", "4e", 0, 0.8052, 0.25], ["O", "8f", 0.0889, 0.2676, 0.9956], ["O", "8f", 0.1264, 0.1104, 0.7052], ["O", "8f", 0.1266, 0.4418, 0.4725]], "relaxed_in": "r²SCAN", "starting_structure": "a calculated one from the Alexandria database"}, "values": {"gap_slope_with_pressure_meV_per_GPa": 10.4, "gap_slope_with_log_volume_eV": -1.03, "least_direct_gap_slope_with_log_volume_eV": -0.35, "hydrostatic_bulk_modulus_GPa": 98.6}, "ground_state": {"method": "r²SCAN", "program": "dft", "energy_above_hull_meV_per_atom": 75, "band_gap_eV": 2.59, "magnetic_order": "none"}, "notes_on_the_results": {"notes": ["With 2% less and more volume (steps of 0.02 in ln V), and the shape and atoms relaxed, the pressure changes by +2.02 and −1.92 GPa, which is a bulk modulus of 98.6 GPa. Each 1% of volume changes a by 0.16%, b by 0.57% and c by 0.18%, and the angles too.", "The r²SCAN gap changes by +23 meV when squeezed and by −18 meV when stretched, so dE/d ln V is −1.03 eV and dE/dP is 10.4 meV per GPa.", "The least direct gap changes by +7 meV when squeezed and by −7 meV when stretched, so its dE/d ln V is −0.35 eV and its dE/dP is 3.5 meV per GPa.", "Its elastic constants didn't settle whether the structure is mechanically stable, and these results are for it with its symmetry kept.", "A slope of under 1 eV in the volume is within the method's error, so even its sign is unsure."]}, "run_times": {"this_property": ["r²SCAN relaxation in a fixed cell, 9 runs (20 atoms, 175 k-points): from 8 s (2 steps) to 65 s (6 steps) on 16 vCPUs, summing to 3.8 min.", "r²SCAN single point with band energies, 3 runs (20 atoms, 36 k-points, bands at 46 k-points): 5 s each on 16 vCPUs (AMD EPYC), summing to 15 s.", "Together these used 65 vCPU-minutes."]}}